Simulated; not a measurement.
{"material": "amorphous Sn₇₈Zn₁₅Ga₇ oxide", "nominal_atomic_percent": {"Ga": 2.49, "O": 64.48, "Sn": 27.71, "Zn": 5.33}, "how_its_cells_were_made": "The learned potential PET-MAD-S 1.6 cooled 6 melts of about 100 atoms (starting temperature 3200 to 3600 K) at 70 to 79 K/ps, with its pressure corrected to DFT's, to 45% of their starting temperature, and then to 300 K in a few ps. VASP, in r²SCAN+rVV10 without spin, then relaxed each glass's atoms and volume at 0 K. Springs kept the hot anions from pairing. So fast a quench leaves more disorder than a real glass has, and the composition may really crystallise or unmix.", "cell": "Number 6 of 6. One cell's values scatter about the glass's.", "atoms_in_the_cell": {"Ga": 2, "O": 64, "Sn": 28, "Zn": 5}, "structure": {"method": "A learned potential's quench, last relaxed in r²SCAN+rVV10 by our DFT code.", "cubic_cell_side_angstrom": 10.76, "positions_angstrom": {"Ga": [[9.84, 2.43, 5.07], [6.28, 3.47, 9.34]], "O": [[3.96, 2.46, 0.76], [10.16, 1.66, 3.39], [8.07, 0.29, 6.17], [4.81, 7.19, 5.45], [9.87, 0.58, 8.69], [5.61, 0.53, 5.37], [9.52, 3.2, 10.2], [5.28, 9.61, 3.62], [5.95, 10.21, 0.91], [0.03, 1.22, 6.14], [9.76, 9.05, 1.45], [3.4, 7.47, 3.07], [7.91, 0.05, 3.13], [8.76, 0.82, 0.79], [4.07, 5.61, 0.23], [6.23, 7.96, 9.2], [1.85, 2.16, 9.82], [7.92, 2.53, 4.96], [6.07, 7.46, 2.06], [3.84, 0.25, 9.63], [9.1, 8.01, 8.44], [1.35, 5.93, 4.19], [10.24, 9.42, 6.65], [6.65, 2.09, 10.54], [5.56, 3.4, 5.64], [10.44, 4.11, 2.29], [8.99, 5.36, 8.28], [10.18, 5.64, 0.11], [3.68, 6.95, 8.17], [1.83, 5.11, 9.68], [9.64, 4.25, 5.69], [2.17, 4.16, 1.76], [3.4, 10.5, 2.04], [1.75, 10.54, 7.67], [1.05, 7.99, 9.27], [6.72, 6.07, 7.47], [0.9, 3.17, 4.69], [7.03, 8.69, 6.45], [0.79, 5.86, 7.52], [7.24, 5.45, 4.67], [1.68, 8.22, 5.94], [10.03, 6.82, 2.77], [7.98, 8.22, 3.93], [3.01, 10.67, 5.36], [9.78, 6.95, 5.9], [5.26, 4.78, 2.94], [1.58, 7.19, 0.9], [5.58, 1.89, 2.99], [7.0, 4.93, 10.28], [7.28, 10.62, 9.01], [7.73, 3.01, 2.15], [7.55, 2.75, 8.11], [2.66, 2.17, 7.05], [4.81, 9.57, 7.77], [0.14, 9.73, 3.91], [0.99, 1.02, 1.47], [2.95, 4.98, 5.98], [2.94, 2.11, 3.46], [8.4, 7.59, 0.08], [4.54, 3.98, 8.85], [5.12, 1.75, 7.66], [4.02, 8.52, 0.01], [0.36, 3.42, 7.71], [7.72, 5.6, 1.98]], "Sn": [[7.74, 6.62, 9.28], [0.86, 4.72, 5.88], [0.82, 1.55, 8.05], [0.85, 5.81, 2.12], [7.01, 9.85, 4.71], [5.37, 7.64, 7.34], [8.44, 1.51, 9.68], [2.76, 0.86, 0.44], [1.02, 10.27, 5.63], [5.48, 9.77, 9.76], [3.13, 3.89, 10.44], [4.18, 0.59, 3.84], [8.48, 9.73, 7.62], [4.04, 3.58, 6.92], [0.22, 7.74, 7.45], [2.91, 6.98, 4.92], [6.74, 3.69, 3.79], [2.81, 7.02, 9.98], [6.93, 1.13, 1.65], [8.26, 7.58, 2.03], [3.67, 0.37, 7.37], [8.85, 4.3, 1.03], [4.5, 8.75, 1.96], [8.36, 5.64, 6.3], [9.92, 0.0, 2.34], [6.74, 1.83, 6.45], [10.68, 4.7, 9.14], [1.06, 2.65, 2.76]], "Zn": [[10.05, 7.99, 4.32], [5.9, 6.64, 3.89], [10.54, 7.92, 0.04], [5.8, 5.66, 1.13], [3.97, 3.47, 2.55]]}}, "density": {"method": "The volume that VASP's r²SCAN+rVV10 gave after the learned potential's quench.", "known_error": "It was 4% from the measured density (root mean square) in 45 oxide glasses and dense films.", "g_per_cm3": 6.42}, "thermal_conductivity": {"method": "Calculated by the harmonic theory of Allen and Feldman, in r²SCAN+rVV10 without spin, by our plane-wave PAW DFT code. That relaxed the cell's atoms again at its volume, to 0.003 eV/Å, and found its force constants by perturbation theory, at 500 eV and Γ. They were interpolated to 4×4×4 wavevectors, with the long-ranged forces of the Born charges. A mode's diffusivity sums its couplings to the others by the heat flux, and we gave that sum's delta function a Gaussian's standard deviation of 1.1 meV, which is four spacings of the lower half of the modes. The modes have Bose–Einstein statistics, and the structure is frozen at every temperature. Anharmonicity, the long free paths of sound waves, any electrons' heat and a film's interfaces are left out.", "known_error": "It usually reads low, and it failed its check on films. For about 55 bulk oxide glasses at room temperature, it gave a median 0.8 of the measured value, and 0.65 to 1.1 for eight in ten. About a quarter of those were measured as diffusivities, which we multiplied by our own heat capacities. For 19 oxide and nitride films the median was 0.8 too, but that range was 0.5 to 1.6, and it predicted the changes between one laboratory's films no better than assuming none. In–Zn and In–Ga–Zn oxides read 0.45 to 0.75, and no oxide of Hf or Zr could be checked. Other temperatures are nearly unchecked, and the cold values can be much lower still, as Si₃N₄'s was at 100 K.", "cautions": ["Some of these results are doubtful; see the notes after them."], "at_300_k_w_per_m_k": 0.835, "along_x_y_and_z_at_300_k_w_per_m_k": [0.847, 0.765, 0.893], "by_temperature_w_per_m_k": {"100 K": 0.45, "150 K": 0.602, "200 K": 0.708, "250 K": 0.782, "300 K": 0.835, "400 K": 0.901, "500 K": 0.937, "600 K": 0.959}, "notes_on_the_results": {"cautions": ["In this cell, some interpolated modes away from Γ are imaginary, and are left out.", "In this cell, halving or doubling the Gaussian changes the value at 100 K by 10%."]}}, "dielectric_response": {"method": "Perturbation theory in r²SCAN+rVV10 by our DFT code, on a shifted 2×2×2 mesh, with the ions' part from the harmonic modes at Γ. One soft mode can dominate that part in a cell.", "known_error": "These weren't themselves checked against measurements. In 356 oxide cells both constants were a median 2% above those of a method in VASP, whose static constant erred by about 25% against measured oxides. That one was 1.6 to 1.8 times too high for five of nine films with much La or Zr, and only 0.4 to 0.6 of the four highest measured constants, those of Nb₂O₅, SrTa₂O₆, LaLuO₃ and a bismuth borate.", "electronic_dielectric_constant": 4.24, "static_dielectric_constant": 17.6, "mean_born_charges_e": {"Ga": 3.14, "O": -2.08, "Sn": 4.12, "Zn": 2.24}}, "run_times": ["r²SCAN+rVV10 relaxation, perturbation theory with a field and Allen–Feldman sums in our DFT code (99 atoms): 599 s on 16 vCPUs (AMD EPYC)."]}